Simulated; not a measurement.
{"material": "amorphous SiO₂/largely crystalline HfO₂ with an oxide layer of 75% Be and 25% Tb", "family": "dipole layers between amorphous silica and largely crystalline hafnia", "design": {"dopant": "Be", "codopant": "Tb", "share": 25}, "added_cations_1e14_per_cm2": {"Be": 5.44, "Tb": 1.81}, "method": "Learned potentials made this structure. NEP89 quenched the two films, and PET-MAD relaxed them, and then, with every mass set to 25 u, melted the middle of the stack at 5000 K, held it at 3200 K for 4.5 ps, cooled it to 1400 K in 9 ps and then to 100 K, and relaxed it. r²SCAN in our DFT code at 500 eV (PAW, Γ point, dipole correction) then relaxed it for up to 12 steps, towards 0.12 eV/Å. Atoms tagged 0 stayed where the potentials put them, and those tagged 2 moved as one body. The undoped stacks' and crystalline oxides' values were calculated beforehand in our DFT code, with the same PAW files. A threshold shift is the vacuum step of a blank, which is the same stack with a layer of HfO₂, less this stack's. The learned potential is poor for open 4f shells, so it melted Y in place of Tb, and only the DFT relaxation tells the two apart. There Tb is trivalent, with its 4f electrons held in the core, so their levels are left out of the gap.", "check_against_measurements": "This method missed its check: for six elements, differences between mean shifts were 0.32 V off, where 0.25 was allowed and predicting no change gives 0.44. That supports a large change's direction, and not its size. The other quantities are unchecked. No measured shift was compared for Be. No measured shift was compared for Tb.", "limits": "There is no silicon channel, gate metal or fixed charge, and the layer was put at the interface by hand. The potentials have no explicit long-range electrostatics. PET-MAD's energies favour large dipoles more than r²SCAN's do, so it probably exaggerates differences between layers. The slab's free faces can set its gap. The melt's height is fixed by an assumed volume for each oxide, which the added thickness mostly repeats.", "note": "This is one small glass. Its step scatters from glass to glass by 0.6 to 1.2 V, depending on the layer, so only the mean of many is a prediction. A state's shares are as our DFT code divides it among the atoms, and another division would give other shares.", "caution": "Some of these results are doubtful; see the notes after them.", "zero_of_the_shifts": "The blank only adds HfO₂ to HfO₂, which should shift nothing, yet its vacuum step lies 0.26 ± 0.05 V from that of the stack with no layer, for an unknown cause. So the zero of these shifts is unsure by about that much, and those from the blank were mostly more negative than the measured ones. This layer's mean shift is negative from the blank and positive from the stack with no layer, so the calculation doesn't show which way it moves a threshold.", "threshold_shift_of_all_cells_V": {"mean": -0.131, "standard_error": 0.073, "cells": 128, "mean_from_the_stack_with_no_layer": 0.133}, "r2SCAN": {"vacuum_step_hafnia_less_silica_eV": -1.044, "slab_gap_eV": 3.912, "highest_filled_state_shares": {"Si": 0.01, "O": 0.93, "Hf": 0.04, "Be": 0.02, "Tb": 0.0}, "lowest_empty_state_shares": {"Si": 0.0, "O": 0.39, "Hf": 0.61, "Be": 0.0, "Tb": 0.0}, "threshold_shift_V": -0.204, "largest_force_left_eV_per_angstrom": 0.09, "dopants": {"Be": {"effective_coordination_number": 3.21, "oxygen_bond_angstrom": 1.581, "share_of_its_oxygens_on_Si": 0.44, "share_of_its_oxygens_on_Hf": 0.56}, "Tb": {"effective_coordination_number": 5.22, "oxygen_bond_angstrom": 2.27, "share_of_its_oxygens_on_Si": 0.64, "share_of_its_oxygens_on_Hf": 0.36}}, "Si_O_Si_bridges": 42, "oxygens_on_one_Si": 12, "O_O_bonds": 0}, "structure_from_the_learned_potentials": {"cell_angstrom": [10.5, 10.5, 28.0], "elements": "Si O O O O O O Si O Si O O Si O Si Si O O O O O O O Si O Si Si Si O Si O O Si O Si O O O Si Si O O O O O O Si Si O O O O O O Si Si O O O O O Si Si O O O O Si O Si O Si Hf O O Hf O O Hf Hf Hf O O Hf O O Hf O O O O O O Hf Hf O O Hf O O O O O O O O Hf O O Hf O O Hf Hf O O Hf O O O O O O Hf O Hf O O O Hf O O O Hf Hf Hf Hf O O O O O Hf Hf Be O Be O O O O O O Be Tb Tb O Be Be O Be", "tags": "11101010101011101001100101010110001111101001011000011100110100110100000121111222111222112121221211121112111222122122121122212111121221212121222211111111111111111", "positions_angstrom": [[7.205, 3.891, 12.139], [2.8, 10.309, 10.993], [0.596, 5.873, 14.649], [4.388, 4.452, 6.161], [1.834, 5.788, 10.512], [7.135, 4.186, 6.094], [10.069, 1.81, 12.098], [8.097, 5.47, 6.47], [7.113, 2.286, 12.215], [2.338, 1.19, 5.906], [6.409, 1.193, 9.916], [5.652, 2.505, 7.538], [5.646, 7.324, 9.706], [7.11, 6.626, 9.873], [0.093, 4.466, 15.257], [0.326, 8.301, 8.53], [8.485, 8.815, 11.769], [5.387, 7.601, 8.139], [7.51, 8.94, 7.072], [6.639, 10.33, 12.35], [3.504, 5.387, 12.509], [2.685, 3.723, 7.873], [7.8, 0.941, 7.663], [0.737, 2.542, 11.236], [9.202, 10.196, 5.517], [6.22, 1.162, 11.537], [0.176, 9.542, 5.848], [3.151, 6.304, 11.242], [9.549, 5.746, 5.769], [3.305, 1.315, 11.102], [9.946, 6.564, 11.618], [5.148, 8.707, 5.877], [6.307, 1.23, 8.31], [0.181, 9.492, 7.462], [1.994, 8.94, 10.927], [5.916, 4.521, 12.918], [9.574, 8.189, 9.518], [4.448, 6.423, 10.267], [7.331, 5.166, 9.223], [5.132, 10.328, 6.133], [8.579, 4.279, 12.889], [1.743, 5.409, 5.933], [5.978, 4.854, 8.375], [0.312, 4.044, 11.668], [0.517, 6.892, 7.74], [3.484, 1.933, 9.614], [4.417, 4.713, 13.677], [0.481, 6.482, 6.166], [0.49, 7.967, 5.38], [2.345, 2.781, 5.448], [3.814, 0.568, 5.588], [5.895, 8.645, 10.624], [1.688, 8.569, 9.381], [8.978, 4.682, 15.417], [2.765, 4.144, 6.303], [6.256, 7.944, 6.808], [7.423, 4.192, 10.514], [4.437, 5.688, 14.96], [8.501, 5.274, 8.045], [4.675, 1.444, 11.888], [6.557, 0.323, 5.47], [7.849, 10.387, 6.401], [6.834, 8.779, 11.942], [0.48, 9.104, 11.56], [1.267, 0.123, 5.276], [0.964, 2.396, 9.628], [5.297, 0.058, 7.759], [2.272, 2.344, 8.619], [1.971, 1.234, 7.489], [5.749, 4.013, 6.984], [7.004, 6.656, 6.19], [9.761, 8.079, 11.114], [10.066, 2.324, 22.289], [4.974, 7.153, 17.894], [7.297, 4.056, 19.129], [0.944, 5.735, 18.492], [10.037, 3.961, 18.991], [3.668, 4.073, 22.716], [2.226, 7.572, 21.194], [4.817, 5.821, 22.282], [2.283, 2.01, 14.64], [9.696, 6.295, 17.681], [2.651, 5.717, 17.327], [10.064, 5.823, 22.297], [6.066, 5.822, 20.697], [6.108, 0.571, 22.663], [0.853, 2.488, 18.448], [2.204, 4.019, 19.056], [8.917, 7.574, 22.724], [6.958, 9.386, 17.135], [8.92, 0.58, 22.724], [2.029, 0.654, 19.035], [8.918, 4.072, 22.719], [4.815, 9.319, 22.287], [0.723, 9.492, 18.49], [0.816, 9.317, 20.712], [3.42, 0.45, 15.259], [8.714, 4.28, 17.454], [7.234, 5.65, 17.185], [0.859, 4.075, 22.662], [7.141, 7.565, 19.083], [3.802, 9.107, 17.592], [8.824, 0.418, 15.299], [3.344, 9.32, 20.9], [0.406, 4.068, 16.813], [1.484, 9.884, 16.739], [3.791, 7.275, 16.081], [8.596, 2.325, 20.9], [0.86, 0.573, 22.662], [7.482, 7.574, 21.19], [9.45, 9.051, 17.728], [3.668, 7.571, 22.714], [10.067, 9.323, 22.299], [5.922, 5.643, 18.644], [8.595, 9.326, 20.913], [3.34, 5.822, 20.898], [8.434, 0.386, 17.162], [0.823, 2.322, 20.706], [4.928, 0.815, 18.227], [7.306, 0.626, 19.106], [0.814, 5.826, 20.71], [3.347, 2.32, 20.905], [6.109, 4.078, 22.662], [6.225, 2.295, 18.618], [3.669, 0.57, 22.718], [5.596, 9.153, 18.51], [2.112, 2.208, 16.712], [3.703, 3.307, 14.116], [2.199, 8.117, 15.073], [7.482, 0.575, 21.196], [1.505, 7.639, 18.984], [8.594, 5.825, 20.909], [6.108, 7.568, 22.658], [8.137, 7.571, 17.249], [7.479, 4.075, 21.19], [3.218, 0.47, 17.224], [4.815, 2.322, 22.294], [10.174, 8.181, 14.06], [6.069, 2.328, 20.712], [7.686, 2.419, 17.183], [0.858, 7.574, 22.672], [6.069, 9.318, 20.705], [2.23, 4.071, 21.189], [2.232, 0.571, 21.191], [0.906, 7.438, 14.584], [10.088, 0.979, 18.195], [0.542, 5.486, 11.207], [5.128, 8.313, 15.232], [1.249, 0.288, 14.174], [6.666, 7.654, 13.058], [0.435, 3.226, 14.248], [2.177, 2.138, 11.949], [7.709, 7.488, 15.328], [1.98, 9.737, 15.169], [9.786, 10.318, 13.521], [8.844, 6.443, 13.815], [2.832, 7.843, 11.736], [6.383, 7.869, 14.6], [3.302, 4.483, 17.996], [4.777, 3.996, 18.227], [9.888, 3.342, 12.859]]}, "structure_after_r2SCAN": {"cell_angstrom": [10.5, 10.5, 28.0], "elements": "Si O O O O O O Si O Si O O Si O Si Si O O O O O O O Si O Si Si Si O Si O O Si O Si O O O Si Si O O O O O O Si Si O O O O O O Si Si O O O O O Si Si O O O O Si O Si O Si Hf O O Hf O O Hf Hf Hf O O Hf O O Hf O O O O O O Hf Hf O O Hf O O O O O O O O Hf O O Hf O O Hf Hf O O Hf O O O O O O Hf O Hf O O O Hf O O O Hf Hf Hf Hf O O O O O Hf Hf Be O Be O O O O O O Be Tb Tb O Be Be O Be", "tags": "11101010101011101001100101010110001111101001011000011100110100110100000121111222111222112121221211121112111222122122121122212111121221212121222211111111111111111", "positions_angstrom": [[7.204, 4.011, 12.138], [2.738, 10.456, 10.981], [0.687, 6.141, 14.523], [4.388, 4.452, 6.161], [1.831, 5.951, 10.503], [7.135, 4.186, 6.094], [10.052, 1.979, 12.068], [8.097, 5.47, 6.47], [7.08, 2.405, 12.238], [2.338, 1.19, 5.906], [6.399, 1.256, 9.92], [5.652, 2.505, 7.538], [5.66, 7.385, 9.703], [7.107, 6.658, 9.862], [0.142, 4.773, 15.157], [0.326, 8.301, 8.53], [8.472, 8.945, 11.716], [5.387, 7.601, 8.139], [7.51, 8.94, 7.072], [6.622, 10.436, 12.33], [3.491, 5.564, 12.514], [2.685, 3.723, 7.873], [7.8, 0.941, 7.663], [0.722, 2.68, 11.194], [9.202, 10.196, 5.517], [6.2, 1.28, 11.542], [0.176, 9.542, 5.848], [3.143, 6.458, 11.241], [9.549, 5.746, 5.769], [3.289, 1.441, 11.109], [9.958, 6.71, 11.622], [5.148, 8.707, 5.877], [6.307, 1.23, 8.31], [0.181, 9.492, 7.462], [1.977, 9.068, 10.899], [5.93, 4.701, 12.882], [9.56, 8.233, 9.495], [4.45, 6.528, 10.285], [7.327, 5.192, 9.216], [5.132, 10.328, 6.133], [8.575, 4.424, 12.865], [1.743, 5.409, 5.933], [5.978, 4.854, 8.375], [0.293, 4.188, 11.573], [0.517, 6.892, 7.74], [3.5, 2.001, 9.608], [4.456, 4.945, 13.663], [0.481, 6.482, 6.166], [0.49, 7.967, 5.38], [2.345, 2.781, 5.448], [3.814, 0.568, 5.588], [5.925, 8.753, 10.539], [1.687, 8.627, 9.367], [9.03, 5.032, 15.327], [2.765, 4.144, 6.303], [6.256, 7.944, 6.808], [7.435, 4.236, 10.507], [4.518, 5.979, 14.901], [8.501, 5.274, 8.045], [4.654, 1.547, 11.902], [6.557, 0.323, 5.47], [7.849, 10.387, 6.401], [6.826, 8.905, 11.874], [0.461, 9.25, 11.505], [1.267, 0.123, 5.276], [0.956, 2.43, 9.604], [5.297, 0.058, 7.759], [2.272, 2.344, 8.619], [1.971, 1.234, 7.489], [5.749, 4.013, 6.984], [7.004, 6.656, 6.19], [9.757, 8.21, 11.091], [10.091, 2.768, 22.175], [5.086, 7.579, 17.684], [7.325, 4.495, 19.018], [0.975, 6.168, 18.38], [10.079, 4.414, 18.895], [3.693, 4.517, 22.602], [2.251, 8.016, 21.08], [4.842, 6.265, 22.168], [2.275, 2.281, 14.533], [9.757, 6.717, 17.514], [2.694, 6.131, 17.22], [10.089, 6.268, 22.183], [6.091, 6.266, 20.583], [6.133, 1.015, 22.549], [0.892, 2.903, 18.333], [2.244, 4.438, 18.939], [8.942, 8.019, 22.61], [6.985, 9.807, 16.993], [8.945, 1.024, 22.61], [2.062, 1.08, 18.922], [8.942, 4.516, 22.605], [4.84, 9.763, 22.173], [0.734, 9.915, 18.399], [0.841, 9.761, 20.598], [3.415, 0.739, 15.153], [8.753, 4.694, 17.369], [7.296, 6.069, 17.09], [0.884, 4.519, 22.548], [7.179, 8.006, 18.966], [3.852, 9.503, 17.539], [8.85, 0.799, 15.22], [3.369, 9.764, 20.786], [0.446, 4.412, 16.719], [1.513, 10.23, 16.654], [3.834, 7.626, 15.941], [8.62, 2.769, 20.786], [0.885, 1.018, 22.548], [7.506, 8.018, 21.076], [9.463, 9.478, 17.643], [3.693, 8.016, 22.6], [10.092, 9.767, 22.185], [5.956, 6.078, 18.524], [8.619, 9.77, 20.799], [3.365, 6.266, 20.784], [8.456, 0.812, 17.076], [0.848, 2.767, 20.592], [4.962, 1.268, 18.062], [7.301, 1.04, 18.99], [0.839, 6.27, 20.596], [3.372, 2.765, 20.791], [6.134, 4.522, 22.548], [6.242, 2.737, 18.5], [3.694, 1.014, 22.604], [5.663, 9.602, 18.397], [2.124, 2.556, 16.581], [3.754, 3.548, 14.116], [2.206, 8.439, 14.984], [7.507, 1.019, 21.082], [1.526, 8.065, 18.882], [8.618, 6.269, 20.795], [6.133, 8.012, 22.544], [8.173, 7.996, 17.129], [7.504, 4.519, 21.076], [3.244, 0.839, 17.121], [4.84, 2.766, 22.18], [10.167, 8.418, 14.008], [6.094, 2.772, 20.598], [7.718, 2.842, 17.093], [0.883, 8.018, 22.558], [6.094, 9.762, 20.591], [2.255, 4.516, 21.075], [2.256, 1.015, 21.077], [0.932, 7.71, 14.498], [10.117, 1.407, 18.094], [0.54, 5.641, 11.185], [5.121, 8.674, 15.035], [1.234, 0.551, 14.084], [6.644, 7.762, 12.969], [0.43, 3.498, 14.172], [2.177, 2.323, 11.926], [7.71, 7.878, 15.22], [2.004, 10.052, 15.088], [9.762, 10.547, 13.471], [8.806, 6.688, 13.75], [2.842, 8.003, 11.721], [6.38, 8.157, 14.486], [3.333, 4.892, 17.884], [4.81, 4.43, 18.112], [9.888, 3.534, 12.816]]}, "notes_on_the_results": {"known_limit": "Where our DFT code holds a lanthanide's 4f shell in the core, it uses pslibrary's PAW files with an added f projector. That projector was set by agreement with VASP, so a repeat in VASP isn't wholly independent. "}, "run_times": ["melt and quench of 2 cells with the learned potential PET-MAD, 64 runs (161 atoms): 2,638 to 6,477 s each on 4 vCPUs (AMD EPYC, Intel Xeon).", "r²SCAN relaxation in our DFT code, 128 runs (161 atoms): 132 to 972 s each on 16 vCPUs (AMD EPYC, Intel Xeon).", "HSE06 single point in our DFT code, 4 runs (161 atoms): 801 to 875 s each on 16 vCPUs (AMD EPYC, Intel Xeon)."]}